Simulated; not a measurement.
{"formula": "Sr2EuCu2RuO8", "space_group": "P4/mmm", "property": "magnetic ground state among collinear orders", "method": {"name": "r²SCAN+U (U = 3 eV on Cu)", "program": "dft", "known_error": "It can choose the wrong order, or give one to a crystal that really has none, and on three antiferromagnets of divalent Cu in our tests, r²SCAN with a U made the strongest coupling 1.3 to 1.9 times the measured one. Its competing phases and elements may have used one too. Put on one zero, their energies agreed within 0.13 meV per atom in nine of ten, but about one magnetic run in fifty ended in another state."}, "notes": ["The moments are spins alone, and a site's is that within a sphere whose radius is about 0.4 of its atom's shortest bond. That holds only a third to three quarters of a 4d or 5d ion's spin.", "A label such as O2 counts that element's sites, in the structure's order.", "r²SCAN puts Eu's filled 4f levels too high, which narrows the gap of a compound of divalent Eu or closes it, and its volume can be 5% too small. It also binds trivalent Eu too weakly, by about 0.6 eV for each Eu atom beyond its usual error, in our test against measurement.", "Beside the open 4f shell of trivalent Ce, Eu or Yb, the gap in r²SCAN+U usually opens at the 4f levels, and was 4 to 8 times too narrow in our tests on five oxides.", "Where Cu is beyond divalent, the gap and the moments can be false: r²SCAN with a U gave both to LaCuO₃, whose films are paramagnetic metals (Wang et al., arXiv:2504.07369, 2025)."], "caution": "Some of these results are doubtful; see the notes after them.", "values": {"magnetic_order": "antiferromagnetic", "kind_of_order_is_decided_in_this_method": true, "net_moment_μB_per_formula_unit": 0.0, "site_moments_μB": {"Eu": [6.03, -6.03], "Cu": [0.6, -0.6], "Ru": [1.4, -1.4], "O2": [0.15, -0.15]}, "list_of_orders": [{"order": "the ground state's order (spins opposed in all of the Cu–Cu pairs at 3.37 Å, all at 3.87 Å, all of the Ru–Ru pairs at 3.87 Å and none of the Cu–Ru pairs at 4.07 Å)", "energy_meV_per_magnetic_atom": -86}, {"order": "spins opposed in all of the Cu–Cu pairs at 3.37 Å, all at 3.87 Å, all of the Ru–Ru pairs at 3.87 Å and all of the Cu–Ru pairs at 4.07 Å", "energy_meV_per_magnetic_atom": -85}, {"order": "spins opposed in none of the Cu–Cu pairs at 3.37 Å, all at 3.87 Å, all of the Ru–Ru pairs at 3.87 Å and none of the Cu–Ru pairs at 4.07 Å", "energy_meV_per_magnetic_atom": -84}, {"order": "Cu opposed to Eu and Ru (spins opposed in none of the Cu–Cu pairs at 3.37 Å, none at 3.87 Å, none of the Ru–Ru pairs at 3.87 Å and all of the Cu–Ru pairs at 4.07 Å)", "energy_meV_per_magnetic_atom": -7.8}, {"order": "Cu and Ru opposed to Eu", "energy_meV_per_magnetic_atom": -7.7}, {"order": "parallel spins", "energy_meV_per_magnetic_atom": 0}, {"order": "Eu and Cu opposed to Ru (spins opposed in none of the Cu–Cu pairs at 3.37 Å, none at 3.87 Å, none of the Ru–Ru pairs at 3.87 Å and all of the Cu–Ru pairs at 4.07 Å)", "energy_meV_per_magnetic_atom": 0.8}]}, "structure": {"cell": {"a": 3.855, "c": 11.549}, "sites": [["Sr", "2g", 0, 0, 0.3067], ["Eu", "1a", 0, 0, 0], ["Cu", "2h", 0.5, 0.5, 0.1425], ["Ru", "1d", 0.5, 0.5, 0.5], ["O", "2e", 0, 0.5, 0.5], ["O", "2h", 0.5, 0.5, 0.3329], ["O", "4i", 0, 0.5, 0.1294]], "relaxed_in": "r²SCAN+U (U = 3 eV on Cu)", "starting_structure": "a calculated one from the Open Quantum Materials Database"}, "ground_state": {"method": "r²SCAN+U", "program": "dft", "energy_above_hull_meV_per_atom": 12}, "notes_on_the_results": {"notes": ["By their coarse meshes of k-points, the list's energies can be several meV off.", "Its Eu has a moment of about 6 μB, which marks it as trivalent, or nearly so. The real trivalent ion has no moment in its ground state, since its orbital moment, which is left out here, cancels its spin. r²SCAN+U also puts its one empty majority-spin 4f level at or just above the Fermi level, which closes any real gap or makes it far too narrow.", "Cu and Ru spins are opposed in all of the Cu–Cu pairs at 3.29 Å and in all at 3.86 Å. Eu spins are opposed in all of the Eu–Eu pairs at 3.86 Å and in none at 5.45 Å. The pairs of Cu and Ru spins that O bridges at over 140° are Cu–O–Cu at 3.86 Å (171°), all opposed; Ru–O–Ru at 3.86 Å (180°), all opposed; and Cu–O–Ru at 4.13 Å (180°), all parallel.", "This is the lowest state found from 14 collinear starts. The list's distances and energies, per Eu or Cu or Ru atom, are from rougher runs with fewer k-points, on the structure relaxed from parallel spins. With the two compared states relaxed and with the full k-points, this state lies 104 meV per Eu or Cu or Ru atom below parallel spins. The list leaves out further states, from −83 up.", "The electrons with a U may settle in several states, and this is the lowest that a search found in this cell.", "The ground state leaves out spin–orbit coupling, which is strong on Ru, and can change or remove the moments, and with them the order and any gap."]}}